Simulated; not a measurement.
{"formula": "Mg3Sn5", "space_group": "P4/mmm", "property": "Bader charges", "method": {"name": "r²SCAN, with Bader's analysis of the density", "program": "our DFT code", "known_error": "In our tests on over 100 crystals, our DFT code's and VASP's mean charges of an element differed by 0.01 e in the median, and by about 0.3 e at most, in perchlorates, where our DFT code's match a calculation with all the electrons."}, "notes": ["Sites are numbered by element in the order of the structure's list, and are given only where an element's atoms differ by 0.05 e or more.", "A Bader charge is not an oxidation state: in a salt it's usually smaller, and in an alloy it also counts how the atoms share the space.", "Our own script averages the atoms' charges, and gives any maximum of the density on a bond between two like atoms of a non-metal or metalloid to those atoms.", "Electrons between the atoms, as in an electride, count as an atom's unless the density has a maximum there.", "The values leave out spin–orbit coupling.", "The remaining notes are on the crystal's structure and ground state.", "r²SCAN puts grey tin, the reference for Sn, about 0.1 eV per atom too far below white tin, the metal (against the real difference in Mehl et al., arXiv:2010.07168). So a metal's formation energy can be about 0.1 eV too high for each Sn atom, as our fit to measured intermetallics also finds, with a wide scatter. That changes its energy above the hull only where elemental Sn is a competing phase."], "values": {"mean_charges_e": {"Mg": 1.46, "Sn": -0.88}, "charges_of_unlike_sites_e": {"Sn1": -1.48, "Sn2": -0.72, "Sn3": -0.73}, "mean_basin_volumes_Å3": {"Mg": 7.9, "Sn": 34.4}}, "structure": {"cell": {"a": 3.365, "c": 17.282}, "sites": [["Mg", "1a", 0, 0, 0], ["Mg", "2h", 0.5, 0.5, 0.3807], ["Sn", "1b", 0, 0, 0.5], ["Sn", "2g", 0, 0, 0.2616], ["Sn", "2h", 0.5, 0.5, 0.1202]], "relaxed_in": "r²SCAN", "starting_structure": "a calculated one from the Alexandria database"}, "ground_state": {"method": "r²SCAN", "program": "our DFT code", "energy_above_hull_meV_per_atom": 164, "magnetic_order": "none"}, "run_times": {"this_property": ["Our DFT code, r²SCAN single point with Bader charges (8 atoms, 484 k-points): 39 s on 4 vCPUs (Intel Xeon)."]}}